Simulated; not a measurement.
{"property": "core-level binding energies and their shifts (XPS)", "surface": "Ru(0001), with a quarter layer of O in hcp hollows (2×2)", "species": "SiH2I2 (diiodosilane), after a reaction on the surface. It is split into HISi (bonded to the surface's O and Ru), H (bonded to the surface's Ru) and I (bonded to the surface's Ru). Within the adsorbate 1 Si–H and 1 I–Si bonds opened. Within the slab 2 Ru–O bonds opened.", "structure_from": "r²SCAN+rVV10 in our DFT code relaxed it, after a search with a learned potential. That search was for the whole adsorbate and met this product on the way, so other products may lie lower, and the barrier to it wasn't calculated. In that functional it lies at -4.00 eV from the clean slab and the free adsorbate.", "series": ["Core levels of the products of the adsorption of the disubstituted silanes, SiH2X2, on Ru(0001), with a quarter layer of O in hcp hollows (2×2), changing the group X", "Core levels of the products of the adsorption of SiH2I2 on metals with adsorbed O, changing the metal, with its usual cover of O", "Core levels of the products of the adsorption of SiH2I2 on the metals, nitrides and oxides that meet in selective deposition, changing the surface", "Core levels of the products of the adsorption of SiH2I2 on Ru(0001), changing how the surface is ended"], "slab": "The slab was cut from the bulk crystal, with 4 atomic layers. The lowest 2 are held at the bulk's places. Here its cell has 64 Ru, 4 O, Si, 2 H and 2 I in all, on 1.01 nm², which makes 0.99 of the added species per nm².", "definition": "A binding energy is the energy that takes one electron out of that atom's core shell, with the other electrons relaxed and the nuclei held, as in the main line of an X-ray photoelectron spectrum (XPS). It counts from the Fermi level. For a shift from a gas, the clean face's work function is added. A shift is this line less the other, so that a positive one is a higher binding energy. Its initial-state part is the change in the depth of the shell's Kohn–Sham level without a hole, and its final-state part is the rest, which is negative where the hole is better screened. Satellites, multiplets and vibrations are left out.", "method": "Plane-wave PAW DFT in VASP 6.6.1, in r²SCAN, RPBE and PBEsol, all on that one structure, with a cutoff of 450 eV, real-space projectors, Gaussian smearing of 0.15 eV, a shifted 3×3 mesh, and the Coulomb kernel cut off across the vacuum. The PAW files are Ru, O, Si_GW, H and I. Each energy is the difference of two self-consistent total energies, with and without the hole (ΔSCF). The hole is spherical and has no spin, and the rest of the core is frozen. The runs have no spin. The electron goes to the Fermi level. Our own classical correction, for a charge and its mirror image with the calculated dipole, takes out the repulsion of the hole's periodic images. Charges are Bader's, from critic2, and count the hole's own. They're only a rough guide to a shift, since a hole makes its atom's basin swell, and the border between two atoms of one element moves easily. So a species' gain of Bader electrons overstates what the hole draws from the slab, most of all where its atom is bonded to the surface. A bond here is a distance within about 0.4 Å of the sum of two covalent radii. For H that is 0.3 Å, so a line's fragment may be named without an H that bridges to the surface.", "scale": "The calculation gives only differences, so each functional is made to match one measured line of each element, which no shift depends on: Si 2p3/2 at 107.1 eV in SiH4 gas (our estimate from the 107.3 eV that Ozaki et al., 2016 give for Si 2p, which we take for the doublet's centre); I 3d5/2 at 627.56 eV in HI gas (as given by Beach, 1985); Ru 3d5/2 at 280 eV from the Fermi level in ruthenium (as given by the X-Ray Data Booklet); O 1s at 539.9 eV in H2O gas (as given by Ozaki et al., 2016).", "known_errors": "Our lab check was on faces of metals, clean and with atoms or small molecules. r²SCAN missed 19 measured shifts of the substrate's own top atoms by 0.07 eV on average, or 20% of their mean size (RPBE by 0.06 eV and PBEsol by 0.06 eV), and by 0.1 at most, and had the right sign in 15 of the 15 of 0.2 eV or more. It missed 34 binding energies by 0.20 eV on average, or 0.05% (RPBE by 0.26 eV and PBEsol by 0.27 eV), and by 0.7 at most. In a change of those from one species or surface to another it missed by 0.29 eV, or 23% of the changes' mean size. That met our own marks. It had no case like this one, with such a species on this sort of substrate, so these values' errors may be larger. On the molecules by which we chose the PAW files, r²SCAN's shifts differed on average from those of all-electron PySCF, whose whole core relaxes, by 0.18 eV for Si (7%; 6 molecules; 0.11 eV in the final-state part alone), 0.05 eV for I (1%; 3 molecules; 0.32 eV in the final-state part alone), 0.34 eV for Ru (5%; 3 molecules; 0.07 eV in the final-state part alone) and 0.03 eV for O (2%; 8 molecules; 0.05 eV in the final-state part alone). In tests on Al, Cu or Ru, a line moved by 0.02 eV on average and 0.07 at most with the holes twice as far apart, at the same coverage (6 holes, in PBEsol); by 0.01 eV on average and 0.02 at most with a finer k-mesh (6 holes, in PBEsol); by 0.04 eV on average and 0.14 at most with a cutoff of 600 eV and exact projectors (6 holes, in r²SCAN). At the top of a tall species the holes' distance moved one by 0.11 eV. No thicker slab of a metal was tested. No shift of a surface species from a free molecule was checked against measurements, and such a one also has the error of the face's vacuum level. The lines are for this coverage, and include the field of the species in the other cells. In three PBEsol tests outside metals, a quarter of the coverage moved a line by 0.14 to 0.37 eV, or 14 to 27% of the species' change to the vacuum level. A line also depends on its structure: bonds 0.02 Å shorter moved one molecule's Hf 4f by 0.22 eV.", "not_calculated": "The lines of 1 further sort of atom in or beside the species.", "substrate": {"about": "Its own lines are of a hole in a supercell of 96 atoms of the bulk crystal, at the slab's calculated lattice. The scales' crystals have lattices of their own, so even a pure metal's line can differ a little from the one that sets its scale.", "binding_energy_eV": {"Ru 3d5/2": {"r²SCAN": 279.99, "RPBE": 280.0, "PBEsol": 279.99}}, "clean_face's_work_function_eV": {"r²SCAN": 5.21, "RPBE": 5.02, "PBEsol": 5.3}, "work_function_with_the_species_in_r²SCAN_eV": 4.94}, "lines": [{"line": "Si 2p3/2", "atom": "Si1", "which_is": "Si in HISi, bonded to H and I, and to O and Ru of the surface", "atoms_like_it_with_itself": 1, "bond_lengths_ang": {"H": [1.49], "I": [2.63], "surface O": [1.62], "surface Ru": [2.38]}, "height_over_the_clean_face's_outermost_heavy_atom_ang": 0.9, "binding_energy_eV": {"r²SCAN": 100.03, "RPBE": 100.05, "PBEsol": 100.09}, "shifts": [{"from": "free SiH2I2's Si bonded to 2 H and 2 I", "eV": {"r²SCAN": -2.79, "RPBE": -2.77, "PBEsol": -2.57}, "initial-state_part_in_r²SCAN_eV": -0.37, "final-state_part_in_r²SCAN_eV": -2.42}], "in_r²SCAN": {"bader_charge_without_and_with_the_hole_e": [2.08, 1.34], "species'_gain_of_bader_electrons_with_the_hole": 1.23, "correction_for_the_hole's_images_already_included_eV": -0.01}}, {"line": "I 3d5/2", "atom": "I2", "which_is": "I, bonded to 3 Ru of the surface", "atoms_like_it_with_itself": 1, "bond_lengths_ang": {"surface Ru": [2.73, 2.73, 2.77]}, "height_over_the_clean_face's_outermost_heavy_atom_ang": 1.1, "binding_energy_eV": {"r²SCAN": 619.67, "RPBE": 619.76, "PBEsol": 619.78}, "shifts": [{"from": "free SiH2I2's I bonded to Si", "eV": {"r²SCAN": -1.76, "RPBE": -1.81, "PBEsol": -1.56}, "initial-state_part_in_r²SCAN_eV": 1.32, "final-state_part_in_r²SCAN_eV": -3.08}], "in_r²SCAN": {"bader_charge_without_and_with_the_hole_e": [-0.12, 0.1], "species'_gain_of_bader_electrons_with_the_hole": 0.81, "correction_for_the_hole's_images_already_included_eV": 0.0}}, {"line": "I 3d5/2", "atom": "I3", "which_is": "I in HISi, bonded to Si, and to Ru of the surface", "atoms_like_it_with_itself": 1, "bond_lengths_ang": {"Si": [2.63], "surface Ru": [2.76]}, "height_over_the_clean_face's_outermost_heavy_atom_ang": 1.6, "binding_energy_eV": {"r²SCAN": 619.36, "RPBE": 619.46, "PBEsol": 619.45}, "shifts": [{"from": "free SiH2I2's I bonded to Si", "eV": {"r²SCAN": -2.07, "RPBE": -2.11, "PBEsol": -1.9}, "initial-state_part_in_r²SCAN_eV": 0.62, "final-state_part_in_r²SCAN_eV": -2.69}], "in_r²SCAN": {"bader_charge_without_and_with_the_hole_e": [-0.35, 0.06], "species'_gain_of_bader_electrons_with_the_hole": 0.73, "correction_for_the_hole's_images_already_included_eV": -0.02}}, {"line": "Ru 3d5/2", "atom": "Ru4", "which_is": "surface Ru bonded to H and 9 Ru, and to Si of the species", "atoms_like_it_with_itself": 1, "bond_lengths_ang": {"H": [1.81], "Ru": "2.61 to 2.77", "species Si": [2.38]}, "height_over_the_clean_face's_outermost_heavy_atom_ang": -1.1, "binding_energy_eV": {"r²SCAN": 279.72, "RPBE": 279.73, "PBEsol": 279.7}, "shifts": [{"from": "the substrate's own line", "eV": {"r²SCAN": -0.28, "RPBE": -0.27, "PBEsol": -0.29}, "initial-state_part_in_r²SCAN_eV": -0.33, "final-state_part_in_r²SCAN_eV": 0.05}], "in_r²SCAN": {"bader_charge_without_and_with_the_hole_e": [-0.24, -0.53], "correction_for_the_hole's_images_already_included_eV": 0.0}}, {"line": "O 1s", "atom": "O5", "which_is": "surface O bonded to Ru, and to Si of the species", "atoms_like_it_with_itself": 1, "bond_lengths_ang": {"Ru": [2.05], "species Si": [1.62]}, "height_over_the_clean_face's_outermost_heavy_atom_ang": 0.8, "binding_energy_eV": {"r²SCAN": 529.22, "RPBE": 529.29, "PBEsol": 529.45}, "in_r²SCAN": {"bader_charge_without_and_with_the_hole_e": [-1.33, -0.86], "correction_for_the_hole's_images_already_included_eV": -0.01}}, {"line": "Ru 3d5/2", "atom": "Ru6", "which_is": "surface Ru bonded to H, O and 9 Ru", "atoms_like_it_with_itself": 2, "bond_lengths_ang": {"H": [1.99], "O": [2.01], "Ru": "2.56 to 2.85"}, "height_over_the_clean_face's_outermost_heavy_atom_ang": -1.2, "binding_energy_eV": {"r²SCAN": 280.02, "RPBE": 280.01, "PBEsol": 280.01}, "shifts": [{"from": "the substrate's own line", "eV": {"r²SCAN": 0.02, "RPBE": 0.01, "PBEsol": 0.02}, "initial-state_part_in_r²SCAN_eV": 0.12, "final-state_part_in_r²SCAN_eV": -0.1}], "in_r²SCAN": {"bader_charge_without_and_with_the_hole_e": [0.29, -0.03], "correction_for_the_hole's_images_already_included_eV": 0.0}}, {"line": "Ru 3d5/2", "atom": "Ru7", "which_is": "surface Ru bonded to 9 Ru, and to I of the species", "atoms_like_it_with_itself": 3, "bond_lengths_ang": {"Ru": "2.58 to 2.74", "species I": [2.76]}, "height_over_the_clean_face's_outermost_heavy_atom_ang": -1.2, "binding_energy_eV": {"r²SCAN": 279.66, "RPBE": 279.69, "PBEsol": 279.71}, "shifts": [{"from": "the substrate's own line", "eV": {"r²SCAN": -0.34, "RPBE": -0.31, "PBEsol": -0.28}, "initial-state_part_in_r²SCAN_eV": -0.3, "final-state_part_in_r²SCAN_eV": -0.04}], "in_r²SCAN": {"bader_charge_without_and_with_the_hole_e": [0.03, -0.25], "range_of_the_like_atoms'_initial-state_shifts_from_this_one_eV": [-0.05, 0.1], "correction_for_the_hole's_images_already_included_eV": 0.0}}], "agreement_of_the_functionals": {"shifts_whose_sign_they_agree_on": 5, "shifts_whose_sign_they_disagree_on": 0, "other_shifts_within_0.1_eV_of_zero_in_one_or_more": 1, "their_mean_span": "0.13 eV, or 10% of the shifts' mean size"}, "clean_face's_top_atoms'_binding_energies_in_r²SCAN_eV": ["O bonded to 3 Ru, 0.0 Å deep: 530.12", "Ru bonded to O and 9 Ru, 1.1 Å deep: 280.10", "Ru bonded to 9 Ru, 1.2 Å deep: 279.49", "Ru bonded to 12 Ru, 3.2 Å deep: 280.20"], "structure": {"about": "In Å, with z along the outward normal. The atoms with lines are numbered, and the rest of the species and the slab's nearest atoms follow.", "cell_ang": [[10.788, 0.0, 0.0], [-5.394, 9.343, 0.0], [0.0, 0.0, 20.0]], "atoms": ["Si1 0.00 0.00 0.00", "I2 -2.26 -2.58 0.17", "I3 2.12 1.42 0.62", "Ru4 0.44 -1.11 -2.06", "O5 -1.15 1.13 -0.09", "Ru6 3.08 -1.17 -2.08", "Ru7 1.76 1.22 -2.11", "H -0.06 -0.77 1.27", "H 1.62 -1.89 -0.94", "O 4.50 -0.34 -0.93", "Ru -0.98 1.27 -2.13", "Ru 3.07 -2.66 -4.17", "Ru 3.12 2.00 -4.16", "Ru 1.77 -3.39 -2.08", "Ru 1.76 -0.35 -4.18", "Ru 0.40 2.01 -4.19", "Ru -0.93 -0.33 -4.19", "Ru 0.43 -2.68 -4.20", "Ru 4.46 -0.34 -4.21", "Ru 4.45 -3.45 -2.17", "Ru -0.95 -3.41 -2.13", "Ru 3.19 3.51 -2.08", "Ru 0.30 3.51 -2.11", "Ru 4.47 1.31 -2.07", "Ru -3.66 -3.37 -2.04", "Ru -2.31 -1.13 -2.14", "Ru 5.85 -1.14 -2.12", "O 1.71 4.26 -0.99", "Ru -3.62 1.21 -2.17", "Ru -2.23 3.54 -2.09"]}, "run_times": ["the ground state of a slab in VASP, in PBEsol and then RPBE and then r²SCAN (73 atoms): 2,474 s on 16 vCPUs (Intel Xeon).", "a core hole of a slab in VASP, in PBEsol and then RPBE and then r²SCAN, 7 runs (73 atoms): 1,054 to 1,826 s each on 16 vCPUs (AMD EPYC, Intel Xeon)."]}